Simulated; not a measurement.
{"formula": "Ag6SnTe4", "space_group": "Fmm2", "property": "orbital make-up of the electronic states", "method": {"name": "r²SCAN+rVV10, with Löwdin's projections of the states", "program": "our DFT code", "known_error": "In our tests on 61 crystals, our DFT code and VASP agreed within 0.05 eV on a centre and 1 point on a share nine times in ten, but another choice of orbitals often changes a share by 10 to 60% of itself, and typically moves a centre by 0.1 eV, or by 0.3 for an early metal's d and 0.7 for a metal's p."}, "notes": ["Our DFT code projects the states on free atoms' orbitals, made orthogonal by Löwdin's method, and our own script averages over energy, so counts and shares are approximate.", "A shell's centre is the mean energy of the middle 80% of its filled states, over all its element's atoms, and its marks are the means around their 10% and 90% points. Its count includes its share of the bonds, so a formally empty shell has one too.", "Energies are from the Fermi level, and states are counted down to −12 eV, or −17 for Sn 5s, Sn 5p, Te 5s and Te 5p. A shell may have gaps between its marks, so its centre is a mean and needn't be a level. Weight in a distant band can pull a mark far out, and the centre too.", "Densities of states are of both spins, and are converged to about 5%, except beside narrow peaks and in dips. Those at the Fermi level are averaged over about 0.1 eV, so beside a steep edge they take in its tail.", "The rest of the states lies in shells that aren't named, such as most elements' outer s, or in no orbital, as between the atoms. Most metals' empty p shells aren't projected on, so their neighbours' counts and shares take in part of that weight.", "These states are calculated without spin–orbit coupling, which would split Sn 5p and Te 5p.", "The remaining notes are on the crystal's structure and ground state.", "r²SCAN+rVV10 puts Cu's and Ag's filled d levels too high, so such a compound's gap is typically 0.6 to 1.1 eV too narrow, and can close."], "structure": {"cell": {"a": 9.645, "b": 10.771, "c": 10.615}, "sites": [["Ag", "8b", 0.25, 0.25, 0], ["Ag", "8c", 0, 0.1394, 0.1121], ["Ag", "8d", 0.1472, 0, 0.8942], ["Sn", "4a", 0, 0, 0.4594], ["Te", "8c", 0, 0.2346, 0.8492], ["Te", "8d", 0.2411, 0, 0.644]], "relaxed_in": "r²SCAN+rVV10", "starting_structure": "a calculated one from the Alexandria database"}, "values": {"filled_shells": {"Ag 4d": {"electrons_per_atom": 9.9, "centre_eV": -4.64, "lower_mark_eV": -5.7, "upper_mark_eV": -3.4}, "Sn 5s": {"electrons_per_atom": 1.9, "centre_eV": -6.35, "lower_mark_eV": -9.4, "upper_mark_eV": -1.0}, "Sn 5p": {"electrons_per_atom": 2.0, "centre_eV": null, "lower_mark_eV": null, "upper_mark_eV": -1.5}, "Te 5s": {"electrons_per_atom": 1.8, "centre_eV": -11.65, "lower_mark_eV": -12.2, "upper_mark_eV": -6.9}, "Te 5p": {"electrons_per_atom": 4.6, "centre_eV": -3.11, "lower_mark_eV": -6.0, "upper_mark_eV": -0.8}}, "states_at_the_fermi_level_per_eV_per_atom": 0.007, "mean_states_per_eV_per_atom_in_ranges_from_the_fermi_level": {"−1.5 to 0 eV": 0.43, "−0.3 to 0 eV": 0.082, "0 to 0.3 eV": 0.013, "0 to 1.5 eV": 0.18}, "shares_at_the_fermi_level_percent": {"Te 5p": 60, "Ag 4d": 15, "Sn 5p": 6, "Sn 5s": 5, "Te 5s": 3, "the rest": 13}, "states_at_the_fermi_level_per_eV_per_atom_of_its_element": {"Ag 4d": 0.002, "Sn 5s": 0.004, "Sn 5p": 0.004, "Te 5s": 0.001, "Te 5p": 0.011}}, "ground_state": {"method": "r²SCAN+rVV10", "program": "our DFT code", "energy_above_hull_meV_per_atom": 75, "magnetic_order": "none"}, "notes_on_the_results": {"notes": ["Part of Sn 5p lies far down, among the s bands, which pull its lower mark down to −10.1 eV, and can pull its centre too, which comes out at −3.99 eV, so neither is given as a value.", "Within 1.5 eV of the Fermi level the density of states, per eV and atom and averaged over about 0.1 eV, is highest (0.62) at −1.45 eV. Within 1.5 eV of the Fermi level it is lowest (0.004) at +0.05 eV."]}, "run_times": {"this_property": ["Our DFT code, r²SCAN+rVV10 single point with density of states (11 atoms, 6×6×6 k-mesh, 12×12×12 k-mesh for the density of states): 91 s on 16 vCPUs (AMD EPYC)."]}}